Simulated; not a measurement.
{"formula": "YBiO4", "space_group": "I4_1/a", "property": "band gap under pressure", "method": {"name": "r²SCAN, from cells of slightly less and more volume with the shape and atoms relaxed, at 0 K", "program": "dft", "known_error": "In our tests of r²SCAN on nine mostly stiff crystals without moments, the gap's dE/d ln V was on average 1.0 eV from the measured one and its dE/dP 7 meV per GPa, though a soft crystal's error per GPa can be many times that."}, "notes": ["The slopes leave out spin–orbit coupling, which can change them.", "The remaining notes are on the crystal's structure and ground state.", "The gap in r²SCAN is typically 20 to 30% too narrow, by our tests."], "caution": "Some of these results are doubtful; see the notes after them.", "structure": {"origin_choice": 2, "cell": {"a": 5.327, "c": 11.164}, "sites": [["Y", "4a", 0, 0.25, 0.125], ["Bi", "4b", 0, 0.25, 0.625], ["O", "16f", 0.1994, 0.0063, 0.2799]], "relaxed_in": "r²SCAN", "starting_structure": "a calculated one from the Alexandria database"}, "values": {"gap_slope_with_pressure_meV_per_GPa": 14.6, "gap_slope_with_log_volume_eV": -1.94, "least_direct_gap_slope_with_log_volume_eV": -2.22, "hydrostatic_bulk_modulus_GPa": 133}, "ground_state": {"method": "r²SCAN", "program": "dft", "energy_above_hull_meV_per_atom": 8, "band_gap_eV": 1.43, "band_gap_with_spin_orbit_eV": 1.46, "magnetic_order": "none"}, "notes_on_the_results": {"notes": ["With 2% less and more volume (steps of 0.02 in ln V), and the shape and atoms relaxed, the pressure changes by +2.77 and −2.54 GPa, which is a bulk modulus of 133 GPa. Each 1% of volume changes a by 0.27% and c by 0.45%.", "The r²SCAN gap changes by +39 meV when squeezed and by −39 meV when stretched, so dE/d ln V is −1.94 eV and dE/dP is 14.6 meV per GPa.", "The least direct gap changes by +43 meV when squeezed and by −45 meV when stretched, so its dE/d ln V is −2.22 eV and its dE/dP is 16.7 meV per GPa.", "In this method a strain lowers the structure's energy, so it is mechanically unstable, and these results are for it with its symmetry kept.", "The remaining notes are on the crystal's structure and ground state.", "The crystal lies 8 meV per atom above another structure of this formula, one built by analogy with a form of YTaO₄, in space group P2/c."]}, "run_times": {"this_property": ["r²SCAN relaxation in a fixed cell, 5 runs (12 atoms, 245 k-points): from 7 s (1 step) to 13 s (4 steps) on 16 vCPUs, summing to 48 s.", "r²SCAN single point with band energies, 3 runs (12 atoms, 75 k-points, bands at 25 k-points): 9 to 10 s each on 4 vCPUs (AMD EPYC), summing to 28 s.", "Together these used 15 vCPU-minutes."]}}